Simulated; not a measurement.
{"formula": "Mg4Ag3Bi", "space_group": "R-3m", "property": "Bader charges", "method": {"name": "r²SCAN, with Bader's analysis of the density", "program": "our DFT code", "known_error": "In our tests on over 100 crystals, our DFT code's and VASP's mean charges of an element differed by 0.01 e in the median, and by about 0.3 e at most, in perchlorates, where our DFT code's match a calculation with all the electrons."}, "notes": ["A Bader charge is not an oxidation state: in a salt it's usually smaller, and in an alloy it also counts how the atoms share the space.", "Our own script averages the atoms' charges, and gives any maximum of the density on a bond between two like atoms of a non-metal or metalloid to those atoms.", "Electrons between the atoms, as in an electride, count as an atom's unless the density has a maximum there.", "The values leave out spin–orbit coupling."], "structure": {"cell": {"a": 4.705, "c": 25.769}, "sites": [["Mg", "6c", 0, 0, 0.1107], ["Mg", "6c", 0, 0, 0.3731], ["Ag", "3a", 0, 0, 0], ["Ag", "6c", 0, 0, 0.2664], ["Bi", "3b", 0, 0, 0.5]], "relaxed_in": "r²SCAN", "starting_structure": "a calculated one from the Alexandria database"}, "values": {"mean_charges_e": {"Mg": 1.54, "Ag": -1.47, "Bi": -1.75}, "mean_basin_volumes_Å3": {"Mg": 6.8, "Ag": 30.3, "Bi": 46.5}}, "ground_state": {"method": "r²SCAN", "program": "our DFT code", "energy_above_hull_meV_per_atom": 78, "magnetic_order": "none"}, "run_times": {"this_property": ["Our DFT code, r²SCAN single point with Bader charges (8 atoms, 578 k-points): 31 s on 4 vCPUs (AMD EPYC)."]}}